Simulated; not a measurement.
{"formula": "Pd5AlSi", "space_group": "P4/mmm", "property": "surface energy and work function", "of": {"face": "(1 0 0)", "terminations": ["Pd3Si, with Pd2Al at 1.96 Å beneath it as cut", "Pd2Al, with Pd3Si at 1.96 Å beneath it as cut"]}, "method": {"name": "r²SCAN on a slab", "program": "dft", "known_error": "In our r²SCAN tests, work functions were 0.2 eV too low on average and up to 0.7 (37 faces of 16 crystals), and five elements' mean surface energies within 21% of measurement; compounds' are untested."}, "notes": ["The surface stress is rough: in our test on one face of a metal, it went from 0.8 to 1.9 N/m with the mesh and the thickness.", "The cut breaks 22.7 Pd–Pd (2.75 to 2.78 Å), 15.1 Pd–Al (2.75 to 2.78 Å) and 7.6 Pd–Si (2.43 Å) bonds per nm², for the two new faces together.", "The slab's two sides differ, so its energy and stress are their means, and any pair of numbers is in the order of the terminations.", "The slab is bare and stoichiometric. A learned potential (PET-OMat) chose its cut and starting positions, from which r²SCAN relaxed it, with its middle held. A reconstruction may have been missed, and no other thickness was tried."], "values": {"mean_surface_energy_J_per_m2": 1.63, "work_function_eV": [4.9, 4.42], "mean_tensile_surface_stress_averaged_over_directions_N_per_m": 1.7, "outer_atoms_move_out_from_slab_middle_A": [{"Pd": -0.03, "Si": -0.03}, {"Pd": 0.03, "Al": -0.29}]}, "structure": {"cell": {"a": 3.926, "c": 6.729}, "sites": [["Pd", "1a", 0, 0, 0], ["Pd", "4i", 0, 0.5, 0.2866], ["Al", "1c", 0.5, 0.5, 0], ["Si", "1b", 0, 0, 0.5]], "relaxed_in": "r²SCAN", "starting_structure": "a calculated one from the Alexandria database", "slab": {"atoms": 28, "thickness_A": 15.7, "surface_cell": {"a": 3.93, "b": 6.73, "gamma": 90.0}}}, "ground_state": {"method": "r²SCAN", "program": "dft", "energy_above_hull_meV_per_atom": 22, "magnetic_order": "none"}, "notes_on_the_results": {"notes": ["Another cut of this face gives 1.66 J/m²."]}, "run_times": {"this_property": ["The learned potential PET-OMat, first guess at the structure, which DFT may not use (7 atoms): 9 s on 4 vCPUs (AMD EPYC).", "The learned potential PET-OMat, screening and relaxations of candidate slabs, 3 runs (at most 112 atoms): from 57 s (1 face) to 4.3 min (13 faces) on 16 vCPUs (AMD EPYC), summing to 6.2 min.", "r²SCAN relaxation in a fixed cell, 5 runs (cell with vacuum): from 22 s (28 atoms, 49 k-points, 4 steps) to 50 s (28 atoms, 60 k-points, 5 steps) on 16 vCPUs, summing to 3.2 min.", "r²SCAN single point, 8 runs: from 17 s (28 atoms, 100 k-points, cell with vacuum) to 97 s (28 atoms, 98 k-points, cell with vacuum) on 16 vCPUs, summing to 6.8 min.", "r²SCAN single point, 2 runs (7 atoms): 45 s (2,142 k-points) and 72 s (1,960 k-points) on 4 vCPUs (Intel Xeon).", "Together these used 4.5 vCPU-hours.", "These runs were for 5 cuts of its faces together."]}}